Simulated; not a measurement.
{"formula": "Y3Co13B2", "space_group": "P6/mmm", "property": "electric field gradients and quadrupole couplings", "method": {"name": "r²SCAN", "program": "dft", "known_error": "In our tests on 74 crystals, none a known magnet or with a U, 83 quadrupole couplings lay typically 10% from the measured ones, but small ones can be far off, and in four salts with nearly degenerate d orbitals Fe's Mössbauer splittings were mostly 1.6 to 3 times too large."}, "notes": ["The gradients are for atoms at rest. Vzz is the tensor's principal value of largest size. A coupling is the size of eQVzz/h, for the isotope's tabulated quadrupole moment Q (Stone, IAEA, INDC(NDS)-0833, 2021). A site's number counts its element's sites in the structure's order.", "The gradients are those of the magnetic state, whose order, uneven filling of the orbitals or slight distortion can give a site a gradient or an asymmetry that the structure's symmetry forbids. Where it makes a site's atoms differ, the largest is given. An NQR line leaves out the hyperfine field of that order, which would split it.", "The remaining notes are on the crystal's structure and ground state.", "r²SCAN puts the magnetic metals Cr, Fe and Co too low in energy beside many of their compounds, so one that has been made can seem unstable, most of all where that element is among its competing phases.", "r²SCAN can give a metal moments that are too large, or that the real one lacks, and can choose the wrong order."], "structure": {"cell": {"a": 5.006, "c": 10.611}, "sites": [["Y", "1a", 0, 0, 0], ["Y", "2e", 0, 0, 0.3199], ["Co", "3g", 0.5, 0, 0.5], ["Co", "4h", "1/3", "2/3", 0.3218], ["Co", "6i", 0.5, 0, 0.137], ["B", "2c", "1/3", "2/3", 0]], "relaxed_in": "r²SCAN", "starting_structure": "a calculated one from the Materials Project"}, "values": {"sites": {"Y1": {"Vzz_1e21_V_per_m2": 6.16, "asymmetry": 0.0}, "Y2": {"Vzz_1e21_V_per_m2": 6.24, "asymmetry": 0.0}, "Co1": {"Vzz_1e21_V_per_m2": 3.48, "asymmetry": 0.64, "isotope": "59Co", "quadrupole_coupling_size_MHz": 35.4, "highest_NQR_line_MHz": 7.25}, "Co2": {"Vzz_1e21_V_per_m2": -4.43, "asymmetry": 0.0, "isotope": "59Co", "quadrupole_coupling_size_MHz": 45.0, "highest_NQR_line_MHz": 9.65}, "Co3": {"Vzz_1e21_V_per_m2": -1.66, "asymmetry": 0.76, "isotope": "59Co", "quadrupole_coupling_size_MHz": 16.9, "highest_NQR_line_MHz": 3.4}, "B": {"Vzz_1e21_V_per_m2": -0.49, "asymmetry": 0.0, "Vzz_axis": "along c", "isotope": "11B", "quadrupole_coupling_size_MHz": 0.477, "highest_NQR_line_MHz": 0.238}}}, "ground_state": {"method": "r²SCAN", "program": "dft", "energy_above_hull_meV_per_atom": 52, "magnetic_order": "ferromagnetic"}, "notes_on_the_results": {"notes": ["By Löwdin's projections, B's p orbital along the axis of Vzz holds 1.01 electrons, and the two across it 0.91 each on average. These counts move charge from anions to cations, so they compare only between sites with like neighbours, and to about 0.03 electron. In our tests an imbalance of under 0.2 electron followed the gradient poorly.", "At Y1, Y2, Co1, Co2 and Co3, a coarser mesh of k-points may change the gradient by up to a quarter, or by 0.04 × 10²¹ V/m² where it is small."]}, "run_times": {"this_property": ["r²SCAN single point with electric field gradients, 2 runs (18 atoms, spin-polarised): 47 s (500 k-points) and 1.9 min (1,014 k-points) on 16 vCPUs (AMD EPYC).", "r²SCAN single point (18 atoms, 600 k-points, spin-polarised): 82 s on 16 vCPUs (AMD EPYC).", "Together these used 64 vCPU-minutes."]}}